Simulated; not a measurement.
{"formula": "Cu2InAlSe4", "space_group": "I-42m", "property": "Raman spectrum", "method": {"name": "harmonic modes at Γ, from force constants, Born charges and Raman tensors by perturbation theory in r²SCAN, with Placzek's formula for a powder's areas at 532 nm and 300 K, off resonance", "program": "Our DFT code, with our own scripts for the modes, their symmetries and their areas", "known_error": "In our tests on 40 insulators, half of 110 measured Raman lines were met within 1.4%, and nine in ten within 7%."}, "notes": ["Strongest means of largest area. Widths aren't calculated, and a narrow line may stand taller.", "Only a few kinds of bond are examined in naming a mode's motion, so it may also stretch others.", "Copper's filled 3d levels lie too high in r²SCAN, which often makes the gap far too narrow, so the electrons' response may be several times too large.", "Stability away from Γ wasn't calculated.", "The remaining notes are on the crystal's structure and ground state.", "r²SCAN puts Cu's and Ag's filled d levels too high, so such a compound's gap is typically 0.6 to 1.1 eV too narrow, and can close."], "caution": "Some of these results are doubtful; see the notes after them.", "structure": {"cell": {"a": 5.694, "c": 11.354}, "sites": [["Cu", "4d", 0, 0.5, 0.25], ["In", "2a", 0, 0, 0], ["Al", "2b", 0, 0, 0.5], ["Se", "8i", 0.2341, 0.2341, 0.3673]], "relaxed_in": "r²SCAN", "starting_structure": "a calculated one from the Alexandria database"}, "values": {"lines_allowed_by_symmetry": 14, "strongest_line_cm-1": null, "strongest_line_percent_of_area": null, "strongest_line_efficiency_1e-9_per_cm_per_sr": null, "total_efficiency_1e-9_per_cm_per_sr": null, "lines": [{"frequency_cm-1": 58, "symmetry": "E", "area_percent_of_strongest": null, "kinetic_energy_and_motion": "Se 35%, Cu 32%, In 31%"}, {"frequency_cm-1": 65, "symmetry": "B1", "area_percent_of_strongest": null, "kinetic_energy_and_motion": "Cu 76%, Se 24%"}, {"frequency_cm-1": 85, "symmetry": "B2", "area_percent_of_strongest": null, "kinetic_energy_and_motion": "In 47%, Se 38%"}, {"frequency_cm-1": 94, "symmetry": "E", "area_percent_of_strongest": null, "kinetic_energy_and_motion": "Cu 54%, Se 37%"}, {"frequency_cm-1": 142, "symmetry": "B2", "area_percent_of_strongest": null, "kinetic_energy_and_motion": "Cu 74%, Se 23%; stretches Cu–Se"}, {"frequency_cm-1": 158, "symmetry": "E", "area_percent_of_strongest": null, "kinetic_energy_and_motion": "Cu 51%, Se 31%; stretches Cu–Se"}, {"frequency_cm-1": 183, "symmetry": "A1", "area_percent_of_strongest": null, "kinetic_energy_and_motion": "Se 100%"}, {"frequency_cm-1": 185, "symmetry": "E", "area_percent_of_strongest": null, "kinetic_energy_and_motion": "Se 60%, Cu 39%; stretches Cu–Se"}, {"frequency_cm-1": 199, "symmetry": "A1", "area_percent_of_strongest": null, "kinetic_energy_and_motion": "Se 100%"}, {"frequency_cm-1": 199, "symmetry": "B1", "area_percent_of_strongest": null, "kinetic_energy_and_motion": "Se 76%, Cu 24%; stretches Cu–Se"}, {"frequency_cm-1": 203, "symmetry": "E", "area_percent_of_strongest": null, "kinetic_energy_and_motion": "Se 65%, In 32%"}, {"frequency_cm-1": 217, "symmetry": "B2", "area_percent_of_strongest": null, "kinetic_energy_and_motion": "Se 68%, In 32%"}, {"frequency_cm-1": 328, "symmetry": "E", "area_percent_of_strongest": null, "kinetic_energy_and_motion": "Al 82%, Se 18%; stretches Al–Se"}, {"frequency_cm-1": 368, "symmetry": "B2", "area_percent_of_strongest": null, "kinetic_energy_and_motion": "Al 82%, Se 17%; stretches Al–Se"}], "optical_modes_by_where_symmetry_allows_them": {"Raman": "2A1 + 2B1", "Raman and infrared": "4B2 + 6E", "neither Raman nor infrared": "A2"}, "mean_electronic_permittivity": 8.74}, "ground_state": {"method": "r²SCAN", "program": "our DFT code", "energy_above_hull_meV_per_atom": 5, "magnetic_order": "none"}, "repeats": [{"of": "the Raman spectrum", "report": ["Where the record gives no value, any figure that this repeat has for it isn't a value either.", "The force constants were calculated again, by displacements in VASP with r²SCAN, on the first calculation's structure, with no atom relaxed again. The highest mode lies at 368 cm⁻¹."], "run_times": {"this_calculation": ["Our DFT code, r²SCAN DFPT Γ-point phonons with their ground state, 2 runs (8 atoms): 31 s (200 k-points) and 82 s (864 k-points) on 16 vCPUs (AMD EPYC)."]}}], "notes_on_the_results": {"notes": ["In r²SCAN the least direct gap is only 0.43 eV, under our limit of 0.7 eV, below which a response of third order depends strongly on the gap, and may not be converged. So the lines' areas are unsettled, and nothing that rests on them counts as a value.", "By the unsettled areas, the line of largest area, at 183 cm⁻¹ and of symmetry A1, has an efficiency of 18617 × 10⁻⁹ per cm and steradian, and 58% of the area of all the transverse lines. Together, they have 32304 × 10⁻⁹ per cm and steradian.", "A spectrum might not resolve the strongest and the line at 184.5 cm⁻¹. As one line, they would have an efficiency of 23258 × 10⁻⁹ per cm and steradian, but only vibrations that symmetry makes equal count as one line here.", "In the vibration at 183 cm⁻¹, with the largest move of an atom taken as 0.1 Å, the first-order changes of length include +0.02 Å for Al–Se (2.41 Å long), +0.03 Å for Cu–Se (2.42 Å long) and −0.10 Å for In–Se (2.62 Å long).", "With a least direct gap of only 0.43 eV in r²SCAN, the Raman strengths are rough, and in our test a gap of 1.2 eV gave ZnO the wrong strongest line. They grow fast as a gap narrows, so any error in the gap shows in them, and a laser of 2.33 eV that is near the real gap, or above it, gives other strengths, by resonance.", "Polar modes are given at their transverse frequencies, with only the Raman area that is scattered within about 15 cm⁻¹ of those. Their longitudinal and oblique waves scatter at other frequencies, up to 378 cm⁻¹, and are left out of the lines, the total and the shares."]}, "run_times": {"this_property": ["Our DFT code, r²SCAN DFPT Γ-point phonons, permittivity and Born charges with their ground state (8 atoms, 200 k-points, further k-points of its own for the field's response): 86 s on 16 vCPUs (AMD EPYC).", "Our DFT code, r²SCAN DFPT Raman tensors and χ⁽²⁾ with their ground state (8 atoms, 4×4×4 k-mesh, 8×8×8 k-mesh for the density and further k-points of its own for the field's response): 8.7 min on 16 vCPUs (AMD EPYC).", "Together these used 2.7 vCPU-hours."]}}